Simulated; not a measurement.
{"formula": "Li2O2", "space_group": "P-6m2", "property": "elastic stiffness", "method": {"name": "r²SCAN, from the stresses under strains of about 1% with the atoms relaxed, at 0 K", "program": "dft", "known_error": "In our tests of r²SCAN on semiconductors and insulators without moments, the bulk modulus was typically 6% from the measured one (167 crystals), and the shear modulus 4%, mostly too high (57)."}, "notes": ["The constants are the independent ones, in Voigt's notation, with x along a and y in the plane of a and b.", "The first three moduli are a polycrystal's, as Hill's means of Reuss's and Voigt's bounds, and they give the sound speeds and the Debye temperature. The hydrostatic bulk modulus is a single crystal's, in the limit of zero pressure. The minimum conductivity is Cahill's estimate of what vibrations alone would carry in the same solid fully disordered, at high temperature, and isn't the crystal's.", "An elastically stable crystal can still have unstable vibrations.", "The remaining notes are on the crystal's structure and ground state.", "The gap in r²SCAN is typically 20 to 30% too narrow, by our tests."], "caution": "Some of these results are doubtful; see the notes after them.", "structure": {"cell": {"a": 3.096, "c": 3.94}, "sites": [["Li", "1a", 0, 0, 0], ["Li", "1d", "1/3", "2/3", 0.5], ["O", "2i", "2/3", "1/3", 0.1934]], "relaxed_in": "r²SCAN", "starting_structure": "a calculated one from the Alexandria database"}, "values": {"bulk_modulus_GPa": 80.4, "shear_modulus_GPa": 38.9, "young_modulus_GPa": 100, "poisson_ratio": 0.29, "elastically_stable": true, "elastic_constants_GPa": {"C11": 177, "C12": 66.8, "C13": -7.4, "C33": 267, "C44": 12.2}, "density_g_per_cm3": 2.33, "hydrostatic_bulk_modulus_GPa": 80.4, "bulk_modulus_bounds_GPa": [80.4, 80.4], "shear_modulus_bounds_GPa": [24.0, 53.8], "universal_anisotropy_index": 6.2, "bulk_over_shear_modulus": 2.07, "young_moduli_along_x_y_z_GPa": [151, 151, 266], "linear_compressibilities_along_x_y_z_per_TPa": [4.23, 4.23, 3.99], "longitudinal_sound_speed_km_per_s": 7.53, "transverse_sound_speed_km_per_s": 4.08, "mean_sound_speed_km_per_s": 4.56, "debye_temperature_K": 674, "minimum_lattice_thermal_conductivity_W_per_m_K": 2.2}, "measured": ["Measured on Li2O2 (P63/mmc): bulk modulus 94.77 GPa (powder, synchrotron XRD in a diamond anvil cell to 57 GPa).", "Measured on Li2O2 (P63/mmc): density 2.297 g/cm³.", "Measured on Li2O2 (P63/mmc): density 2.31 g/cm³.", "Measured on Li2O2 (hexagonal, P63/mmc): density 2.36 g/cm³."], "ground_state": {"method": "r²SCAN", "program": "dft", "energy_above_hull_meV_per_atom": 31, "magnetic_order": "none"}, "notes_on_the_results": {"notes": ["The crystal is so anisotropic that its polycrystal's shear modulus, and what follows from that, is only a rough guide.", "The remaining notes are on the crystal's structure and ground state.", "The crystal lies 31 meV per atom above another structure of this formula, one from the Materials Project in space group P6_3/mmc."]}, "run_times": {"this_property": ["r²SCAN relaxation in a fixed cell for the elastic constants, 4 runs (4 atoms, 800 k-points): from 8 s (3 steps) to 15 s (4 steps) on 4 vCPUs (AMD EPYC), summing to 46 s."]}}